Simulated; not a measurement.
{"fragment": "CH3CH2CH2C", "formula": "C4H7", "face": "CoSi(100)", "about": "Part of a network of reactions for the thermal atomic layer deposition of CoSi on itself. The slab was cut from the crystal at rev-vdW-DF2's lattice (a = 4.419 Å), and is 7.5 Å thick, with its lowest 50% of atoms held and Co and Si outermost. In rev-vdW-DF2 it had the lowest surface energy, by only 1 to 3%, of 29 endings of 6 low-index faces that aren't polar, each in its smallest cell, at chemical potentials midway between those of the film's equilibria with its two neighbouring solids. In rev-vdW-DF2's tests of this slab with Cl, CO and an adatom, a finer k-mesh than the energies' moved an energy of adsorption by up to 0.008 eV (0.5%), a wider cell (where the site was the same) by 0.005 eV (0.3%), and more held layers by 0.01 eV (0.7%), where the percentages are of those energies' mean size. The clean slab has no moment in rev-vdW-DF2, but r²SCAN+rVV10 has a magnetic state that is 20 meV an atom lower, which isn't used.", "method": "Plane-wave PAW DFT. rev-vdW-DF2 made the structures and vibrations, from starts that learned potentials proposed, and r²SCAN+rVV10, optB88-vdW and RPBE are single points on those structures. optB88-vdW is close kin to rev-vdW-DF2, so their agreement shows little, and RPBE has no dispersion, so it binds large fragments too weakly. A star marks what is adsorbed. Each fragment is alone in its cell on a clean face, where a film that grows is crowded and rough. Energies are electronic, with no zero-point energy unless they say so. The slab is Co48Si48, with its lowest 48 atoms held, in a cell of 1.17 nm² by 25 Å, with a dipole correction. Its k-mesh is 2×2 shifted for structures and 3×3 for energies, which are extrapolated from a Gaussian smearing of 0.2 eV. Each energy had a search for lower electronic states. rev-vdW-DF2's also tested for a magnet, and the other methods have spin only where it found one. Free molecules and solids were relaxed in rev-vdW-DF2 too, in cells and meshes of their own, and each method has one cutoff for them and the slab. Atoms count as bonded within 1.22 times the sum of their covalent radii plus 0.1 Å, and hollows of different stacking aren't told apart. Wavenumbers are with the slab held still, so by the reduced mass the stretch of a bond to one of its atoms is too low, by up to about half where that atom is much the lighter.", "search": "The learned potential PET-MAD relaxed 112 starts, which were made by docking it at random sites. It then tried 64 changes to the lowest. Another learned potential relaxed 144 more starts. DFT relaxed 3 of the proposed structures.", "known_errors": ["Against 9 binding energies of H, O and small molecules on Ru, Rh and Ir, derived from measurements, the mean absolute error was 0.33 eV (29% of the mean size) in rev-vdW-DF2, 0.49 (43%) in r²SCAN+rVV10, 0.33 (29%) in optB88-vdW and 0.29 (25%) in RPBE. In rev-vdW-DF2, all of them were too strong. RPBE's error is mostly that of NH₃ and two alkanes, which it binds too weakly or not at all. In rev-vdW-DF2, 7 differences between them of over 0.2 eV (0.61 on average) were 25% off, and 100% had the right sign. So rev-vdW-DF2 missed our pass mark (0.2 eV and 25%, with differences under 50% off and 85% right in sign). Trends between faces are barely tested. No measured case had a halogen, a precursor or a large ligand, or was on Mo or a compound.", "A random 75 early fragments were searched again, about three times as hard and from another seed. In rev-vdW-DF2 that found a state over 0.1 eV lower (3% of a mean formation energy) in 6 of them, by at most 0.8 eV. The larger ones among them had had about 50 to 65 starts on PET-MAD, where later ones have 112."], "first_starts_that_became_something_else_on_PET-MAD": {"CH3CH2CHC* + H*": 2, "CH3CH2CCH* + H*": 1, "CH3CH2CHCH*": 1}, "formation_energy_eV": {"reaction": "4 CH4(g) → CH3CH2CH2C* + 4.5 H2(g)", "rev-vdW-DF2": 2.77, "r²SCAN+rVV10": 2.95, "optB88-vdW": 2.76, "RPBE": 4.26, "range": "1.50 eV, 47% of their mean size (0.19 eV without RPBE)", "signs": "agree"}, "in_rev-vdW-DF2": {"bonded": "C to 2 Co and 2 Si", "bonds_to_the_slab_Å": {"C1–Si(s)": [1.83, 1.9], "C1–Co(s)": [2.15, 2.25]}, "own_bonds_Å": {"C1–C2": 1.52, "C2–C5": 1.53, "C5–C8": 1.52}, "bader_charge_e": -1.5, "bader_charges_e": {"C1": -1.58, "C2": 0.06, "C5": 0.06, "C8": 0.02}, "work_function_eV": {"clean": 4.79, "with_it": 4.29}, "d_band_centre_of_the_bonded_atoms_when_clean_eV": -1.2, "largest_move_of_a_slab_atom_Å": 0.32, "wavenumbers_cm-1": "78 93 140 146 243 330 370 410 499 661 736 850 867 972 1029 1068 1089 1199 1217 1290 1303 1332 1387 1416 1428 1443 2616 2878 2911 2942 2956 2968 3020", "poses_and_their_eV_above_it_on_the_structures_mesh": [["C to 2 Co and 2 Si", 0.0], ["C to 2 Co and 2 Si; H to 1 Co", 0.02], ["C to 2 Co and 2 Si", 0.07]], "structure_Å": "C1 0.00 0.00 0.65; C2 -0.13 -0.43 2.11; H3 -1.20 -0.42 2.39; H4 0.23 -1.47 2.23; C5 0.65 0.50 3.05; H6 0.46 0.18 4.09; H7 0.25 1.52 2.96; C8 2.15 0.51 2.79; H9 2.60 -0.49 2.87; H10 2.68 1.19 3.48; H11 2.40 0.94 1.78; Co(s) -1.70 -0.22 -0.81; Si(s) 0.42 -1.22 -0.74; Si(s) -0.19 1.72 0.07; Co(s) 2.00 0.39 0.00"}, "run_times": ["a search for a fragment's poses with the learned potential PET-MAD (107 atoms): 1,024 s on 16 vCPUs (AMD EPYC).", "relaxations with a learned potential, and not DFT (107 atoms): 28 s on one shared H100.", "rev-vdW-DF2 relaxation of a slab, 4 runs (96 to 107 atoms): 26 to 238 s each on 16 vCPUs (AMD EPYC, Intel Xeon).", "rev-vdW-DF2 single point on a slab, with a search for lower electronic states, 3 runs (96 to 107 atoms): 18 to 551 s each on 16 vCPUs (AMD EPYC, Intel Xeon).", "r²SCAN+rVV10 single point on a slab, with a search for lower electronic states, 2 runs (96 to 107 atoms): 173 to 197 s each on 16 vCPUs (AMD EPYC).", "optB88-vdW single point on a slab, with a search for lower electronic states, 2 runs (96 to 107 atoms): 42 to 75 s each on 16 vCPUs (AMD EPYC).", "RPBE single point on a slab, with a search for lower electronic states, 2 runs (96 to 107 atoms): 36 to 62 s each on 16 vCPUs (AMD EPYC).", "rev-vdW-DF2 force constants of an adsorbate by finite differences in the DFT code, 2 runs (107 atoms): 664 to 889 s each on 16 vCPUs (AMD EPYC)."]}